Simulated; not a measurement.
{"formula": "CsCrCl3", "space_group": "C2/c", "property": "refractive index and optical absorption", "method": {"name": "r²SCAN+U+rVV10 by independent particles, moved to HSE06's gap, without excitons, local fields, phonons or spin–orbit coupling", "program": "dft", "known_error": "We have no test on magnets, and in our tests on 54 other crystals with direct gaps over 1.2 eV, it missed the refractive index measured below the gap by 3% on average."}, "notes": ["The onsets share the error of HSE06's gap. In our tests on 44 magnetic insulators of 3d metals, HSE06 missed the measured gap, mostly an edge of absorption, by 0.7 eV on average, and was usually too wide.", "Coordinates of k are in the reciprocal axes of the conventional cell.", "The remaining notes are on the crystal's structure and ground state.", "In our tests on five chlorides and bromides, the gap in r²SCAN with a U was up to 1.5 eV too narrow.", "r²SCAN+U+rVV10 can choose the wrong magnetic order, or give one to a crystal that really has none.", "With a U, an order of the d orbitals can distort a crystal far more than it really does."], "caution": "Some of these results are doubtful; see the notes after them.", "values": {"refractive_index_at_long_wavelengths": 1.73, "electronic_permittivity": 3.01, "refractive_index_at_589_nm": 1.76, "refractive_index_at_589_nm_by_polarisation": {"at 21° from a": 1.75, "at 4° from b": 1.75, "at 23° from c": 1.78}, "birefringence_at_long_wavelengths": 0.037, "birefringence_at_589_nm": 0.039, "abbe_number": 40, "onset_of_direct_absorption_at_1_per_μm_eV": 3.28, "onset_above_band_gap_eV": 0.05, "onset_of_direct_absorption_at_10_per_μm_eV": 5.92, "direct_absorption_at_589_nm_per_μm": 0, "efficiency_of_an_ideal_solar_cell_0.5_μm_thick_by_direct_absorption_percent": 1.1}, "structure": {"cell": {"a": 7.249, "b": 12.277, "c": 6.157, "beta": 92.75}, "sites": [["Cs", "4e", 0, 0.3367, 0.25], ["Cr", "4a", 0, 0, 0], ["Cl", "4e", 0, 0.8464, 0.25], ["Cl", "8f", 0.2431, 0.0842, 0.2181]], "relaxed_in": "r²SCAN+U+rVV10 (U = 1 eV on Cr)", "starting_structure": "a calculated one from the Materials Project"}, "ground_state": {"method": "r²SCAN+U+rVV10", "program": "dft", "energy_above_hull_meV_per_atom": 0, "magnetic_order": "antiferromagnetic"}, "notes_on_the_results": {"notes": ["Every transition is moved up by 1.67 eV, which makes the least direct gap 3.27 eV, as in HSE06. The band gap in HSE06 is 3.23 eV, and without phonons nothing is absorbed between the two.", "The transition across r²SCAN+U+rVV10's least direct gap, at a point near k = (0.42, 0.58, 0.24), is forbidden or nearly so: its Kane energy 2|p|²/m is under 0.01 eV. No transition at that point up to 3.0 eV higher has a mean Kane energy of 1 eV.", "Some polarisation reaches 1 per μm at 3.27 eV, and each has done so by 4.42 eV. But they don't all reach it at once until 5.39 eV.", "Up to 10 eV, the mean ε₂, smoothed by 0.1 eV, has peaks of 0.77 at 6.0 eV and 1.4 at 6.6 eV.", "The shift exceeds the gap that it corrects, so the strength of the absorption near the edge is uncertain. Where that absorption is strong, the index is uncertain too, even at long wavelengths. In a magnet one shift for all transitions is crude, and those within an ion's own shell, which colour many such crystals, are missing.", "The remaining notes are on the crystal's structure and ground state.", "The crystal's relaxation began in space group P6_3/mmc with 10 atoms in the primitive cell, and didn't keep that symmetry."]}, "run_times": {"this_property": ["HSE06 single point with band energies (10 atoms, 36 k-points, bands at 7 k-points, spin-polarised): 35 s on 16 vCPUs (AMD EPYC).", "r²SCAN+U+rVV10 single point with independent-particle optics (10 atoms, 135 k-points, 104 bands, k·p interpolation between the k-points, spin-polarised): 48 s on 16 vCPUs (AMD EPYC).", "r²SCAN+U+rVV10 single point with independent-particle optics (10 atoms, 135 k-points, 1 k-point for the optics, 29 empty bands, spin-polarised): 43 s on 16 vCPUs (AMD EPYC).", "Together these used 34 vCPU-minutes."]}}